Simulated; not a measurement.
{"formula": "V4GeC2Sb", "space_group": "P-6m2", "property": "magnetocrystalline anisotropy and orbital moments", "method": {"name": "r²SCAN with spin–orbit coupling, in the projected form, by second variation, summed by tetrahedra", "program": "dft", "known_error": "On 20 ferromagnetic metals in our tests, given their measured structures and orders, it had the measured easy direction for 16 and the anisotropy constant within a factor of two for 10, but another order can reverse its sign. r²SCAN has no unique form for spins that can tilt. On 60 random magnets with small cells, in the DFT code but with smearing, older PAW data and coarser k-meshes, the spin–orbit part in its multicollinear form, which we trust less, differed from the projected form's by a median of 21%, and had the other sign for 6. In the projected form, second variation came within 10% of self-consistent runs for 56 of the 58 of those that had both."}, "notes": ["The anisotropy is for 0 K, and includes the dipolar energy. We haven't tested the orbital moments against measurements.", "An element's sites are numbered as they come in the structure.", "The remaining notes are on the crystal's structure and ground state.", "r²SCAN can give a metal moments that are too large, or that the real one lacks, and can choose the wrong order."], "caution": "Some of these results are doubtful; see the notes after them.", "structure": {"cell": {"a": 3.091, "c": 12.264}, "sites": [["V", "2g", 0, 0, 0.321], ["V", "2h", "1/3", "2/3", 0.1556], ["Ge", "1a", 0, 0, 0], ["C", "2i", "2/3", "1/3", 0.2401], ["Sb", "1d", "1/3", "2/3", 0.5]], "relaxed_in": "r²SCAN", "starting_structure": "a calculated one from the Open Quantum Materials Database"}, "values": {"anisotropy_constant_MJ_per_m3": 0.11, "anisotropy_energy_meV_per_magnetic_atom": 0.036, "easy_axis": "c", "direction_is_clear_of_the_k_point_error": false, "spin_magnetisation_T": 0.11, "orbital_moments_μB": {"spins along c": {"V1": -0.006, "V2": -0.003}, "spins along a": {"V1": -0.004, "V2": -0.004}}}, "ground_state": {"method": "r²SCAN", "program": "dft", "energy_above_hull_meV_per_atom": 86, "magnetic_order": "ferromagnetic", "kind_of_order_is_decided_in_this_method": false}, "notes_on_the_results": {"notes": ["Spin–orbit coupling is added to the collinear state by second variation. In r²SCAN the spin moments within atomic spheres are V1 0.57, V2 −0.20 μB.", "The easy axis comes out as c. Spins at right angles to it, along a, cost 0.0359 meV per magnetic atom more, so K = 0.113 MJ/m³, to within about 0.060 from the k-points and how they are summed. K is too near its error, so which direction is easier isn't settled.", "In meV per magnetic atom, the energy along a less that along c is made of +0.057 from spin–orbit coupling in second variation with smearing, −0.014 from removing the smearing and −0.006 from the dipolar fields between the atoms (without a sample's shape). Half the change in each element's spin–orbit energy is V +0.020, Ge −0.002, C +0.000, Sb +0.037. That splits what two elements cause together equally between them, and would add up to the first part if second order were exact.", "Orbital moments are means over a site's atoms, projected on orthogonalised (Löwdin) atomic orbitals, in second variation, and positive where parallel to the atom's spin.", "The anisotropy field 2|K|/M would be 2.55 T and the hardness 3.38, but no field, magnetic hardness or energy product is given as a value, since K's sign isn't settled.", "The dipolar part is summed over the spin density of the run without spin–orbit coupling. It leaves out each atom's field on itself, taking an atom to be all the points that lie nearest to it. With touching spheres as the atoms, it would be −0.005 meV per magnetic atom, in place of −0.006.", "In its projected form, r²SCAN sees the spin density only along the direction that is being tested, so a tilt of the spins away from that direction has no exchange field.", "The finest k-mesh has 3,456 points. The directions' energies are summed on it by tetrahedra, which have no smearing but converge more slowly with the k-mesh. The density, the spin and orbital moments and the elements' shares have a Gaussian smearing of 0.1 eV. The PAW data and the cutoff, of 429 eV, are the defaults of the DFT code.", "The remaining notes are on the crystal's structure and ground state.", "The magnetic order is undecided, since the lowest states are too close to rank with confidence."]}, "run_times": {"this_property": ["r²SCAN single point (8 atoms, 432 k-points, spin-polarised): 18 s on 4 vCPUs (Intel Xeon).", "NumPy and SciPy, dipolar sum over the spin density: 4 s on 4 vCPUs (Intel Xeon).", "r²SCAN single point with force-theorem magnetic anisotropy, continued from the converged state (8 atoms, 432 k-points, 3,456-point k-mesh for the non-self-consistent bands, spin-polarised): 2.1 min on 4 vCPUs (Intel Xeon).", "Together these used 10 vCPU-minutes."]}}